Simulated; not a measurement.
{"formula": "RbTlSe4", "space_group": "Cm", "property": "relaxed structure and formation energy", "method": {"name": "r²SCAN+rVV10", "program": "our DFT code"}, "notes": ["A learned potential took the relaxation's first steps, and DFT finished it. No distortion of lower symmetry was looked for, except any that an order of spins or orbitals brings, so the crystal may be unstable against one.", "The values with spin–orbit coupling rest on a further run, with no atom moved. All the others leave it out. In our tests on six compounds, our DFT code and VASP differed by 0.01 eV per atom on average in the coupling's effect on the formation energy.", "The hull is built from a list of measured and predicted phases of these elements, in the same method. Most of those were relaxed by a learned potential and then loosely by DFT, which in a few left the potential's cell as it was.", "Without spin–orbit coupling, which lowers free atoms of Tl, Pb, Bi and Po, the cohesive energy is too high.", "A label such as Se1 counts that element's sites, in the structure's order.", "The formation energy is relative to bcc Rb, hcp Tl and trigonal Se.", "Our list of phases has no other structure of this formula, so none was compared."], "caution": "Some of these results are doubtful; see the notes after them.", "values": {"formation_energy_eV_per_atom": -0.48, "energy_above_hull_meV_per_atom": 63, "cohesive_energy_eV_per_atom": 2.81, "band_gap_eV": 0.0, "states_at_fermi_level_per_eV_per_atom": 0.07, "unenhanced_sommerfeld_coefficient_mJ_per_K2_per_mol_of_atoms": 0.17, "density_g_per_cm3": 5.73, "volume_Å3_per_atom": 29.24, "magnetic_order": "none", "formation_energy_with_spin_orbit_eV_per_atom": -0.459, "band_gap_with_spin_orbit_eV": 0.0, "states_at_fermi_level_with_spin_orbit_per_eV_per_atom": 0.08, "dimensions_of_bonding": 3, "is_polar": true, "nearest_neighbours_Å": {"Se–Se": 2.39, "Tl–Se": 3.13, "Rb–Se": 3.5}, "neighbours": {"Rb": "10 Se at 3.50 to 4.06 Å and 2 Tl at 3.57 Å [1 more Se at 4.31 Å]", "Tl": "8 Se at 3.13 to 3.72 Å and 2 Rb at 3.57 Å [1 more Se at 4.02 Å]", "Se1": "4 Se (1 at 2.39, 2 at 2.70 and 1 at 2.71 Å) and 1 Rb at 3.52 Å", "Se2": "1 Se at 2.39 Å, 3 Tl (2 at 3.39 and 1 at 3.72 Å) and 3 Rb (2 at 3.51 and 1 at 3.70 Å)", "Se3": "2 Se at 2.54 and 2.71 Å (179° apart), 2 Tl at 3.29 Å and 3 Rb (2 at 3.50 and 1 at 3.76 Å)", "Se4": "3 Se (1 at 2.54 and 2 at 2.70 Å), 1 Tl at 3.13 Å and 3 Rb (2 at 3.90 and 1 at 4.06 Å)"}, "lowest_mixture_of_other_formulas": [{"formula": "RbTlSe2", "space_group": "I4/mcm", "share_of_atoms": 0.667, "formation_energy_eV_per_atom": -0.816, "structure_is_by_analogy": true}, {"formula": "Se", "share_of_atoms": 0.333}], "energy_above_that_mixture_meV_per_atom": 63}, "structure": {"cell": {"a": 11.241, "b": 5.25, "c": 7.946, "beta": 131.57}, "sites": [["Rb", "2a", 0, 0, 0], ["Tl", "2a", 0.2151, 0, 0.6889], ["Se", "2a", 0.4175, 0, 0.4205], ["Se", "2a", 0.6012, 0, 0.823], ["Se", "2a", 0.6397, 0, 0.3813], ["Se", "2a", 0.8433, 0, 0.3365]], "relaxed_in": "r²SCAN+rVV10", "before_relaxation": {"source": "a calculated one from the Alexandria database", "space_group": "Cm", "cell": {"a": 11.414, "b": 5.365, "c": 8.146, "beta": 131.15}, "sites": [["Rb", "2a", 0, 0, 0], ["Tl", "2a", 0.2008, 0, 0.6702], ["Se", "2a", 0.4203, 0, 0.4283], ["Se", "2a", 0.6014, 0, 0.8223], ["Se", "2a", 0.6391, 0, 0.3837], ["Se", "2a", 0.8368, 0, 0.3313]]}}, "notes_on_the_results": {"notes": ["The states at the Fermi level are averaged over about 0.1 eV. Its bands overlap so little that this average may be what gives it most of them, so they and the Sommerfeld coefficient are only rough.", "Through its 8 Se, Tl shares faces with 2 Tl, and corners with 4 Tl. That count leaves out Rb.", "The relaxed crystal is itself among the listed phases, one from Alexandria.", "No moments survive from a start with parallel spins.", "Any gap is under 0.05 eV, as the valence and conduction bands touch or nearly do.", "With spin–orbit coupling it has no gap, as the valence and conduction bands touch. Without it there is none, as they touch.", "Its bands, in r²SCAN+rVV10, touch or overlap only slightly, and that functional can close a real gap."], "on_the_method": {"known_error": "On compounds with a large volume per atom in our tests, it missed measured formation enthalpies by 0.06 eV per atom and volumes by 1.7% on average. Its competing phases and elements may have used any of our builds. Put on one zero, their energies agreed within 0.13 meV per atom in nine of ten, but about one magnetic run in fifty ended in another state."}}, "run_times": {"relaxation_and_ground_state": ["The learned potential PET-MAD, first guess at the structure, which DFT may not use (6 atoms): 14 s on 4 vCPUs (AMD EPYC).", "Our DFT code, r²SCAN+rVV10 single point, 4 runs (6 atoms): from 10 s (72 k-points, light settings) to 24 s (245 k-points) on 4 vCPUs (Intel Xeon), summing to 75 s.", "Our DFT code, r²SCAN+rVV10 relaxation (6 atoms, 245 k-points, 7 steps): 22 s on 16 vCPUs (Intel Xeon).", "Our DFT code, r²SCAN+rVV10 single point with band energies, 2 runs (6 atoms, 144 k-points): 7 s (bands at 200 k-points) and 20 s (bands at 1,216 k-points) on 16 vCPUs (AMD EPYC).", "Our DFT code, r²SCAN+rVV10 single point with band energies (6 atoms, 144 k-points, bands at 13 k-points): 16 s on 4 vCPUs (Intel Xeon).", "Our DFT code, r²SCAN+rVV10 single point with density of states (6 atoms, 135 k-points, 1,080-point k-mesh for the density of states): 26 s on 16 vCPUs (Intel Xeon).", "Our DFT code, r²SCAN+rVV10+SOC single point with density of states (6 atoms, 135 k-points, 1,080-point k-mesh for the density of states): 2.6 min on 16 vCPUs (Intel Xeon).", "Our DFT code, r²SCAN+rVV10+SOC single point with band energies (6 atoms, 135 k-points, bands at 10 k-points): 11 s on 16 vCPUs (Intel Xeon).", "Together these used 72 vCPU-minutes."]}}